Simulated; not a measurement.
{"formula": "Co(O2)F2", "space_group": "P2/c", "property": "Bader charges", "method": {"name": "r²SCAN+U+rVV10 (U = 2.3 eV on Co), with Bader's analysis of the density", "program": "our DFT code", "known_error": "In our tests on over 100 crystals, our DFT code's and VASP's mean charges of an element differed by 0.01 e in the median, and by about 0.3 e at most, in perchlorates, where our DFT code's match a calculation with all the electrons."}, "notes": ["A Bader charge is not an oxidation state: in a salt it's usually smaller, and in an alloy it also counts how the atoms share the space.", "Our own script averages the atoms' charges, and gives any maximum of the density on a bond between two like atoms of a non-metal or metalloid to those atoms.", "The remaining notes are on the crystal's structure and ground state.", "A non-collinear magnetic order, of which none was calculated, may be lower.", "In our tests on oxides, the gap in r²SCAN with a U missed measured ones by 0.5 eV on average, and was about as often too wide as too narrow.", "r²SCAN+U+rVV10 can choose the wrong magnetic order, or give one to a crystal that really has none."], "caution": "The crystal's structure or ground state is in some doubt; see the notes after the results.", "structure": {"cell": {"a": 7.943, "b": 3.14, "c": 5.45, "beta": 90.67}, "sites": [["Co", "2e", 0, 0.2494, 0.25], ["O", "4g", 0.4241, 0.3078, 0.2481], ["F", "4g", 0.1192, 0.25, 0.9187]], "relaxed_in": "r²SCAN+U+rVV10 (U = 2.3 eV on Co)", "starting_structure": "a calculated one from the Alexandria database"}, "values": {"mean_charges_e": {"Co": 1.54, "O": 0.0, "F": -0.77}, "mean_basin_volumes_Å3": {"Co": 9.5, "O": 15.3, "F": 13.9}}, "ground_state": {"method": "r²SCAN+U+rVV10", "program": "our DFT code", "energy_above_hull_meV_per_atom": 8, "magnetic_order": "antiferromagnetic"}, "notes_on_the_results": {"notes": ["The remaining notes are on the crystal's structure and ground state.", "The crystal's relaxation began in space group P-1 with 5 atoms in the primitive cell, and didn't keep that symmetry.", "The crystal holds O₂ or O₃ units that are hardly reduced. They gain from oxygen's fitted energy without having reacted, so it looks more stable than it is."]}, "run_times": {"this_property": ["Our DFT code, r²SCAN+U+rVV10 single point with Bader charges (20 atoms, 144 k-points, spin-polarised): 61 s on 16 vCPUs (AMD EPYC)."]}}